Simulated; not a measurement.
{"material": "amorphous N₄₃Si₃₁H₂₆ at 2.112 g/cm³", "nominal_atomic_percent": {"H": 26.0, "N": 43.0, "Si": 31.0}, "how_its_cells_were_made": "Learned potentials (NEPs) cooled 6 melts of about 120 atoms (starting temperature 4000 K) at 8.8 K/ps, at the stated density. Of several coolings of each, the amorphous one of lowest energy was annealed by the learned potential PET-MAD. The amorphous ones were 3 from NEP89 and 3 from the NEP fitted to PBEsol. VASP, in r²SCAN+rVV10 without spin, then relaxed each glass's atoms at 0 K. Springs hindered gas molecules from forming while it was hot. The density is an input. So fast a quench leaves far more dangling bonds than a real film has, and the composition may really crystallise or unmix.", "cell": "Number 2 of 6. One cell's values scatter about the glass's.", "atoms_in_the_cell": {"H": 31, "N": 51, "Si": 37}, "structure": {"method": "A learned potential's quench, last relaxed in r²SCAN+rVV10 by our DFT code.", "cubic_cell_side_angstrom": 11.196, "positions_angstrom": {"H": [[2.56, 3.54, 2.89], [1.38, 4.42, 6.65], [10.36, 11.06, 1.6], [8.53, 1.87, 9.34], [8.41, 6.55, 9.72], [9.03, 4.63, 7.94], [8.96, 4.13, 1.95], [2.18, 1.48, 4.13], [0.82, 3.66, 1.23], [10.59, 1.65, 5.04], [3.82, 2.63, 0.7], [6.96, 2.7, 1.49], [2.08, 3.67, 7.99], [4.86, 3.32, 9.35], [4.01, 5.2, 5.57], [10.3, 10.58, 5.21], [10.53, 3.93, 8.04], [10.96, 10.15, 10.37], [8.95, 2.52, 2.34], [1.67, 0.31, 6.12], [3.42, 0.47, 8.97], [9.3, 10.47, 8.92], [4.22, 2.02, 4.85], [9.37, 8.34, 7.61], [0.47, 1.75, 1.19], [8.32, 6.62, 7.45], [11.02, 4.73, 11.09], [9.99, 7.73, 0.57], [3.77, 6.19, 9.94], [6.73, 4.48, 7.27], [7.45, 6.85, 6.06]], "N": [[7.66, 10.58, 2.33], [6.68, 10.04, 8.82], [6.97, 3.53, 7.03], [10.3, 10.05, 1.7], [8.89, 6.2, 3.85], [1.56, 8.96, 6.34], [2.13, 5.78, 1.56], [6.39, 0.36, 11.11], [2.84, 5.81, 9.81], [3.72, 1.71, 0.28], [4.66, 1.76, 3.98], [7.34, 1.76, 4.92], [9.23, 7.07, 9.41], [6.09, 8.42, 2.74], [10.83, 9.29, 9.83], [1.13, 1.23, 1.74], [5.82, 0.87, 7.12], [8.13, 9.24, 11.12], [4.81, 7.75, 5.04], [0.33, 4.84, 3.55], [2.27, 6.77, 4.2], [8.43, 8.93, 4.46], [6.12, 10.33, 4.86], [4.34, 9.64, 7.01], [4.25, 0.02, 9.36], [6.52, 2.02, 2.1], [5.01, 10.78, 2.17], [3.41, 8.28, 1.94], [7.95, 1.44, 8.64], [9.38, 4.02, 5.32], [11.03, 6.48, 5.74], [8.15, 10.78, 6.58], [10.0, 8.77, 6.93], [5.52, 2.55, 9.41], [9.52, 3.36, 2.34], [3.43, 10.34, 4.54], [5.1, 9.14, 11.06], [1.55, 7.84, 11.15], [0.82, 10.56, 3.87], [1.72, 4.53, 7.59], [6.82, 4.05, 4.13], [9.93, 4.66, 8.39], [2.6, 9.09, 9.05], [8.14, 6.26, 6.53], [3.13, 6.99, 7.13], [10.9, 2.02, 4.15], [0.67, 7.11, 8.42], [0.27, 5.47, 10.55], [10.98, 7.87, 3.36], [4.56, 5.91, 2.98], [2.57, 10.37, 0.32]], "Si": [[6.44, 0.39, 1.64], [4.9, 9.09, 1.69], [3.56, 6.59, 5.41], [6.55, 2.21, 8.04], [0.93, 1.06, 3.46], [10.3, 3.62, 3.86], [3.17, 6.69, 2.65], [6.23, 2.49, 3.72], [0.21, 7.86, 6.72], [2.24, 6.02, 8.21], [6.86, 0.39, 5.78], [2.96, 8.69, 7.41], [4.71, 9.44, 5.29], [3.64, 9.79, 10.31], [2.02, 8.94, 1.2], [9.21, 7.8, 3.34], [7.73, 3.39, 5.44], [5.7, 6.93, 3.63], [8.11, 10.97, 8.27], [1.84, 10.31, 5.24], [5.06, 1.28, 10.48], [7.05, 9.57, 3.62], [9.38, 5.78, 5.44], [7.34, 5.46, 3.1], [9.23, 9.76, 5.75], [5.3, 10.67, 7.98], [1.74, 6.15, 11.16], [6.62, 9.9, 10.53], [10.57, 5.99, 9.19], [8.7, 9.4, 1.61], [0.35, 9.37, 2.69], [3.89, 0.32, 3.29], [9.51, 8.38, 10.52], [1.1, 8.45, 9.63], [1.48, 4.38, 2.33], [2.7, 0.66, 1.29], [0.59, 6.48, 4.15]]}}, "density": {"method": "It's an input.", "g_per_cm3": 2.11}, "pressure": {"method": "The static pressure at that density, in r²SCAN+rVV10 by our DFT code.", "known_error": "It was within 1.5 GPa of VASP's in 19 films. It depends on the quench, and isn't a prediction of a deposited film's stress.", "gpa": -0.3}, "thermal_conductivity": {"method": "Calculated by the harmonic theory of Allen and Feldman, in r²SCAN+rVV10 without spin, by our plane-wave PAW DFT code. That relaxed the cell's atoms again at its volume, to 0.003 eV/Å, and found its force constants by perturbation theory, at 500 eV and the k-point (¼, ¼, ¼). They were interpolated to 4×4×4 wavevectors, with the long-ranged forces of the Born charges. A mode's diffusivity sums its couplings to the others by the heat flux, and we gave that sum's delta function a Gaussian's standard deviation of 1.8 meV, which is four spacings of the lower half of the modes. The modes have Bose–Einstein statistics, and the structure is frozen at every temperature. Anharmonicity, the long free paths of sound waves, any electrons' heat and a film's interfaces are left out.", "known_error": "It failed its check, and can read far too low. For 17 films of silicon nitride, silicon and carbon at room temperature, it gave a median 0.7 of the measured value, and 0.4 to 1.0 for eight in ten. It told them apart no better than one constant does. Hydrogenated silicon came out at a third of the measured value, and a bulk diamond-like carbon at under a tenth. Three carbon films read 0.8 to 1.5 at room temperature, and 0.4 to 0.9 at 100 K.", "cautions": ["Some of these results are doubtful; see the notes after them."], "at_300_k_w_per_m_k": 0.787, "along_x_y_and_z_at_300_k_w_per_m_k": [0.773, 0.596, 0.994], "by_temperature_w_per_m_k": {"100 K": 0.319, "150 K": 0.49, "200 K": 0.618, "250 K": 0.714, "300 K": 0.787, "400 K": 0.889, "500 K": 0.951, "600 K": 0.992}, "notes_on_the_results": {"cautions": ["In this cell, halving or doubling the Gaussian changes the value at 100 K by 11%."]}}, "dielectric_response": {"method": "Perturbation theory in r²SCAN+rVV10 by our DFT code, on a shifted 2×2×2 mesh, with the ions' part from the harmonic modes at Γ. One soft mode can dominate that part in a cell.", "known_error": "These weren't checked against measurements, and defect levels in a quenched cell's gap can inflate them. In 16 cells the electronic constant was a median 7% above that of a method in VASP, and the static one 11%.", "electronic_dielectric_constant": 3.34, "static_dielectric_constant": 5.94, "mean_born_charges_e": {"H": 0.12, "N": -2.12, "Si": 2.82}}, "run_times": ["r²SCAN+rVV10 relaxation, perturbation theory with a field and Allen–Feldman sums in our DFT code (119 atoms): 853 s on 16 vCPUs (AMD EPYC)."]}